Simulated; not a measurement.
{"formula": "RbCrSn2Cl8", "space_group": "P-1", "property": "electric field gradients and quadrupole couplings", "method": {"name": "r²SCAN+U+rVV10 (U = 1 eV on Cr)", "program": "dft", "known_error": "In our tests on 74 crystals, none a known magnet or with a U, 83 quadrupole couplings lay typically 10% from the measured ones, but small ones can be far off, and in four salts with nearly degenerate d orbitals Fe's Mössbauer splittings were mostly 1.6 to 3 times too large."}, "notes": ["The gradients are for atoms at rest. Vzz is the tensor's principal value of largest size. A coupling is the size of eQVzz/h, for the isotope's tabulated quadrupole moment Q (Stone, IAEA, INDC(NDS)-0833, 2021). A site's number counts its element's sites in the structure's order.", "Spin–orbit coupling is left out, which can move the gradients at and beside Sn. In our tests it moved some heavy elements' by next to nothing, and Bi's in Bi₂Se₃ by over half.", "The gradients are those of the magnetic state, whose order, uneven filling of the orbitals or slight distortion can give a site a gradient or an asymmetry that the structure's symmetry forbids. Where it makes a site's atoms differ, the largest is given. An NQR line leaves out the hyperfine field of that order, which would split it.", "The remaining notes are on the crystal's structure and ground state.", "In our tests on five chlorides and bromides, the gap in r²SCAN with a U was up to 1.5 eV too narrow.", "r²SCAN+U+rVV10 can choose the wrong magnetic order, or give one to a crystal that really has none."], "caution": "Some of these results are doubtful; see the notes after them.", "structure": {"cell": {"a": 6.726, "b": 6.428, "c": 8.126, "alpha": 71.44, "beta": 88.44, "gamma": 88.95}, "sites": [["Rb", "1a", 0, 0, 0], ["Cr", "1g", 0, 0.5, 0.5], ["Sn", "2i", 0.4565, 0.4677, 0.2658], ["Cl", "2i", 0.0522, 0.3969, 0.2442], ["Cl", "2i", 0.2415, 0.7724, 0.3865], ["Cl", "2i", 0.2469, 0.2482, 0.6406], ["Cl", "2i", 0.4456, 0.7681, 0.9706]], "relaxed_in": "r²SCAN+U+rVV10 (U = 1 eV on Cr)", "starting_structure": "a calculated one from the Alexandria database"}, "values": {"sites": {"Rb": {"Vzz_1e21_V_per_m2": 3.89, "asymmetry": 0.54, "isotope": "87Rb", "quadrupole_coupling_size_MHz": 12.6, "highest_NQR_line_MHz": 6.58}, "Cr": {"Vzz_1e21_V_per_m2": 1.77, "asymmetry": 0.48, "isotope": "53Cr", "quadrupole_coupling_size_MHz": 6.44, "highest_NQR_line_MHz": 3.34}, "Sn": {"Vzz_1e21_V_per_m2": -11.5, "asymmetry": 0.23}, "Cl1": {"Vzz_1e21_V_per_m2": -10.5, "asymmetry": 0.66, "Vzz_axis": "at 90° to its shortest bond (to Cr)", "isotope": "35Cl", "quadrupole_coupling_size_MHz": 20.7, "highest_NQR_line_MHz": 11.1}, "Cl2": {"Vzz_1e21_V_per_m2": -8.49, "asymmetry": 0.93, "Vzz_axis": "at 88° to its shortest bond (to Cr)", "isotope": "35Cl", "quadrupole_coupling_size_MHz": 16.8, "highest_NQR_line_MHz": 9.52}, "Cl3": {"Vzz_1e21_V_per_m2": 9.35, "asymmetry": 0.3, "Vzz_axis": "towards a neighbouring Cr", "isotope": "35Cl", "quadrupole_coupling_size_MHz": 18.5, "highest_NQR_line_MHz": 9.38}, "Cl4": {"Vzz_1e21_V_per_m2": 8.7, "asymmetry": 0.44, "Vzz_axis": "at 13° to its shortest bond (to Sn)", "isotope": "35Cl", "quadrupole_coupling_size_MHz": 17.2, "highest_NQR_line_MHz": 8.86}}}, "ground_state": {"method": "r²SCAN+U+rVV10", "program": "dft", "energy_above_hull_meV_per_atom": 23, "magnetic_order": "antiferromagnetic"}, "notes_on_the_results": {"notes": ["By Löwdin's projections, Cl1's p orbital along the axis of Vzz holds 1.95 electrons, and the two across it 1.76 each on average; Cl3's p orbital along the axis of Vzz holds 1.72 electrons, and the two across it 1.88 each on average; Cl4's p orbital along the axis of Vzz holds 1.70 electrons, and the two across it 1.88 each on average. These counts move charge from anions to cations, so they compare only between sites with like neighbours, and to about 0.03 electron. In our tests an imbalance of under 0.2 electron followed the gradient poorly.", "Where the asymmetry is near 1, Vzz's sign and axis say little."]}, "run_times": {"this_property": ["r²SCAN+U+rVV10 single point with electric field gradients (24 atoms, 72 k-points, spin-polarised): 38 s on 16 vCPUs (AMD EPYC).", "r²SCAN+U+rVV10 single point (24 atoms, 72 k-points, spin-polarised): 2.8 min on 16 vCPUs (Intel Xeon).", "Together these used 55 vCPU-minutes."]}}